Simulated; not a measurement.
{"formula": "Fe3Sn2", "space_group": "R-3m", "property": "sound speeds, the Debye temperature, and rough estimates of the thermal conductivity", "method": {"name": "Christoffel's equation for sound, starting from the crystal as relaxed in rVV10", "program": "VASP 6.6.1", "run_in": "rVV10", "by_quantity": ["Debye temperature, longitudinal speed of sound, transverse speed of sound: rVV10, from the elastic constants"], "in_general": "The elastic constants, from strained cells in the ground state's own method, give the speeds and the Debye temperature. Cahill's model gives the conductivity of a glass, and Slack's formula a rough one for the crystal, with no scattering calculated and the anharmonicity guessed from Poisson's ratio. In our test on 51 measured crystals, with r²SCAN's elastic constants, Slack's was typically off by a factor of 2.6, either way. The ground state's own program gives the stresses. Our own scripts fit the elastic constants to them, and apply the published formulas."}, "structure": {"cell": {"a": 5.356, "c": 19.932}, "sites": [["Fe", "18h", 0.1595, 0.8405, 0.4473], ["Sn", "6c", 0, 0, 0.1053], ["Sn", "6c", 0, 0, 0.3306]], "relaxed_in": "rVV10", "starting_structure": "a calculated one from the Materials Project"}, "values": {"longitudinal_sound_speed_of_a_polycrystal_in_km/s": 4.7, "shear_sound_speed_of_a_polycrystal_in_km/s": 2.64, "Debye_mean_of_the_sound_speeds_in_km/s": 2.93, "highest_sound_speed_in_any_direction_in_km/s": 4.96, "lowest_sound_speed_in_any_direction_in_km/s": 2.4, "acoustic_impedance_of_a_polycrystal_in_MRayl": 38.3, "Debye_temperature_from_the_elastic_constants_in_K": 343, "least_lattice_thermal_conductivity_at_300_K_by_Cahill's_model_in_W/(m_K)": 0.79, "lattice_thermal_conductivity_at_300_K_by_Slack's_formula_in_W/(m_K)": null}, "notes_on_the_results": {"notes": ["Sound, from the elastic constants by VASP's rVV10: in a polycrystal 4.70 km/s lengthwise and 2.64 in shear, from a bulk modulus of 104 GPa, a shear modulus of 57.0 GPa and a density of 8.15 g/cm³. Its acoustic impedance is 38.3 MRayl.", "The three waves' speeds in km/s are 4.93, 2.76 and 2.40 along a; 4.58, 2.58 and 2.58 along c. Over all directions they range from 2.40 to 4.96.", "Debye temperature: 343 K, from a mean speed of 2.93 km/s, which is over the single crystal's directions and weights the slowest waves most.", "Cahill's model gives 0.79 W/(m K) at 300 K for the conductivity that its lattice would have as a glass, which is roughly the least that it could have.", "In rVV10 it is a metal, whose electrons carry and scatter heat, so Slack's estimate is left out."]}, "run_times": {"this_calculation": ["The learned potential PET-OMat, finite-difference Hessian to precondition DFT's relaxation, 5 runs (10 atoms): 11 s each on 4 vCPUs (AMD EPYC), summing to 55 s.", "VASP, rVV10 relaxation in a fixed cell for the elastic constants, 5 runs (10 atoms, 11×11×11 k-mesh, spin-polarised): from 31 min (2 steps) to 4.6 h (4 steps) on 16 vCPUs, summing to 16 h.", "Together these used 248 vCPU-hours."]}}